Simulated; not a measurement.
{"formula": "Ca2CoWO6", "space_group": "C2/m", "property": "refractive index and optical absorption", "method": {"name": "r²SCAN+U by independent particles, moved to HSE06's gap, without excitons, local fields, phonons or spin–orbit coupling", "program": "dft", "known_error": "We have no test on magnets, and in our tests on 54 other crystals with direct gaps over 1.2 eV, it missed the refractive index measured below the gap by 3% on average."}, "notes": ["In a magnet one shift for all transitions is crude, and those within an ion's own shell, which colour many such crystals, are missing. If p, d or f levels of W form a band edge, spin–orbit coupling mixes them, which can brighten a weak or forbidden transition, though not one that parity forbids, and can shrink the spread between polarisations.", "The onsets share the error of HSE06's gap. In our tests on 44 magnetic insulators of 3d metals, HSE06 missed the measured gap, mostly an edge of absorption, by 0.7 eV on average, and was usually too wide.", "The remaining notes are on the crystal's structure and ground state.", "In our tests on oxides, the gap in r²SCAN with a U missed measured ones by 0.5 eV on average, and was about as often too wide as too narrow.", "r²SCAN+U can choose the wrong magnetic order, or give one to a crystal that really has none."], "structure": {"cell": {"a": 9.502, "b": 5.498, "c": 5.501, "beta": 125.12}, "sites": [["Ca", "4i", 0.2505, 0, 0.7314], ["Co", "2a", 0, 0, 0], ["W", "2d", 0, 0.5, 0.5], ["O", "4i", 0.2641, 0, 0.1639], ["O", "8j", 0.0551, 0.2572, 0.3169]], "relaxed_in": "r²SCAN+U (U = 2.3 eV on Co and 3 eV on W)", "starting_structure": "a calculated one from the Alexandria database"}, "values": {"refractive_index_at_long_wavelengths": 2.16, "electronic_permittivity": 4.65, "refractive_index_at_589_nm": 2.24, "birefringence_at_long_wavelengths": 0.011, "birefringence_at_589_nm": 0.005, "abbe_number": 19, "onset_of_direct_absorption_at_1_per_μm_eV": 3.58, "onset_above_band_gap_eV": 0.41, "onset_of_direct_absorption_at_10_per_μm_eV": 3.99, "direct_absorption_at_589_nm_per_μm": 0, "efficiency_of_an_ideal_solar_cell_0.5_μm_thick_by_direct_absorption_percent": 1.0}, "ground_state": {"method": "r²SCAN+U", "program": "dft", "energy_above_hull_meV_per_atom": 26, "magnetic_order": "antiferromagnetic"}, "notes_on_the_results": {"notes": ["Every transition is moved up by 0.72 eV, which makes the least direct gap 3.29 eV, as in HSE06. The band gap in HSE06 is 3.17 eV, and without phonons nothing is absorbed between the two.", "The transition across r²SCAN+U's least direct gap is forbidden or nearly so: its Kane energy 2|p|²/m is under 0.01 eV. The first transition at that point whose mean Kane energy is 1 eV or more lies 1.77 eV higher.", "Some polarisation reaches 1 per μm at 3.55 eV, and at 3.84 eV all of them do, a spread of 0.29 eV. The first polarisation lies along b and the last at 27° from a, 90° apart.", "Up to 10 eV, the mean ε₂, smoothed by 0.1 eV, has peaks of 3.1 at 4.5 eV and 6.7 at 5.7 eV.", "Sunlight (AM1.5G) offers 1.1 mA/cm² above the band gap of 3.17 eV, of which a film 500 nm thick on a mirror, with no reflection at its front, absorbs 0.4 by direct transitions. With only the radiative loss of a perfect absorber with that gap, a film's efficiency would be 1.0%.", "The remaining notes are on the crystal's structure and ground state.", "The crystal lies 26 meV per atom above another structure of this formula, a measured one (COD 7222332) in space group P2_1/c."]}, "run_times": {"this_property": ["HSE06 single point with band energies (20 atoms, 32 k-points, bands at 1 k-point, spin-polarised): 60 s on 16 vCPUs (Intel Xeon).", "r²SCAN+U single point with independent-particle optics (20 atoms, 192 k-points, 181 bands, k·p interpolation between the k-points, spin-polarised): 2.0 min on 16 vCPUs (Intel Xeon).", "r²SCAN+U single point with independent-particle optics (20 atoms, 192 k-points, 1 k-point for the optics, 70 empty bands, spin-polarised): 70 s on 16 vCPUs (Intel Xeon).", "Together these used 66 vCPU-minutes."]}}